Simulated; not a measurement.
{"reaction": "Cr(CO)5(NMe3) → Cr(CO)5 + NMe3", "what": "Loss of NMe3 from pentacarbonyl(trimethylamine)chromium as a neutral molecule, in the gas", "ligands": {"CO": "carbonyl", "NMe3": "trimethylamine"}, "about": "Each species is calculated as one uncharged molecule in vacuum, in its lowest form found, whatever its form in a real solid, liquid or vapour. Molecules are chosen to fill series, and some have never been made.", "series": ["Loss of NMe3 from M(CO)5(NMe3) as a neutral molecule, in the gas", "Loss of L from Cr(CO)5L as a neutral molecule, in the gas"], "method": {"program": "The DFT code, in Gaussian basis sets, with all electrons and scalar relativity (X2C).", "structures": "Shapes, conformers and spins were searched with the learned potential OrbMol-v2. The lowest few of each spin were then relaxed in PBE0-D3(BJ), which also gave the harmonic vibrations. That used x2c-TZVPPall on C and H, and the energies' basis on other atoms.", "energies": "Single points on those structures, each with a search for lower electronic states, in x2c-TZVPPall (quadruple zeta from K on) with added diffuse functions, and with no counterpoise correction. Open shells are unrestricted, and so is a singlet where that lowers it. Each species has the spin that is lowest in ωB97M-V, which is the main method. ωB97M(2) is a double hybrid. Its second-order term can fail badly for a partly filled d shell, above all in the first row.", "CCSD(T)": "On restricted Hartree–Fock orbitals, in x2c-TZVPPall, plus MP2's change on going to x2c-QZVPPall with added diffuse functions. Hf to Hg instead have cc-pwCVTZ-PP and cc-pwCVQZ-PP, with core potentials. The valence is correlated, with any shells just under it, and the rest is frozen. It isn't extrapolated to a complete basis.", "thermal_terms": "An ideal gas at 1 bar, of rigid rotors with PBE0-D3(BJ)'s unscaled harmonic vibrations. The entropy of modes under about 100 cm⁻¹ is damped by Grimme's formula. Only one conformer counts, so entropies and free energies of floppy molecules are rough. All the methods share these terms, and the spin–orbit shift.", "charges_and_bond_orders": "Intrinsic charges and spin populations come from the DFT code's own form of intrinsic atomic orbitals, and bond orders are Wiberg–Mayer indices in similar orbitals.", "spin_orbit_coupling": "Only degenerate radicals' first-order lowering is counted, from their PBE0 orbitals, or for a free atom from the DFT code's built-in PBE atom."}, "check_against_measurements": "On 25 measured binding enthalpies of neutral ligands (mostly CO on transition metals, and amines and ethers on group 13), ωB97M-V is off by a mean of 13 kJ/mol (12%), and misses the marks that were set beforehand. Its changes between like molecules are 52% off, and 23 of the 27 clear ones have the right sign. The other methods' mean errors are PBE0-D3(BJ) 14% (a miss), r²SCAN-D4 17% (a miss), ωB97M(2) 27% (a miss), CCSD(T) 9.9% on 18. CCSD(T)'s leaves out 2 cases with a free Cu atom or opposed spins, withheld by a rule made after this check showed that such values can be far off.", "check_of_the_search": "Of 139 random reactions that were searched again, with 2.5 times the effort and other random starts, 0 of 263 species and 2 of 32 saddles came out over 4 kJ/mol lower. The largest fall in a barrier was 41 kJ/mol (13%). The reaction enthalpies moved by a mean of 0.1 kJ/mol (0.04%). That leaves out 1 whose repeat hadn't ended.", "doubts": ["Some of these results are doubtful; see the notes after them."], "products_less_reactants": {"enthalpy_at_298_K_kJ_per_mol": {"ωB97M-V": 120.4, "PBE0-D3(BJ)": 123.0, "r²SCAN-D4": 129.0, "ωB97M(2)": 148.4, "CCSD(T)": 143.6}, "agreement": "The 5 values agree on its sign. They span 28 kJ/mol, or 23% of ωB97M-V's.", "its_parts_kJ_per_mol": {"ωB97M-V electronic energy": 130.5, "spin–orbit shift": 0.0, "PBE0-D3(BJ) zero-point energy": -11.4, "heating to 298 K": 1.2}, "PBE0-D3(BJ)_entropy_at_298_K_J_per_mol_K": 162, "ωB97M-V_Gibbs_energy_at_1_bar_kJ_per_mol": {"298 K": 72, "500 K": 38, "700 K": 4}, "D3(BJ)_dispersion's_part_of_PBE0's_value_kJ_per_mol": 31.0}, "the_broken_bond_in_PBE0-D3(BJ)": {"ligand": "NMe3", "distances_Å": {"Cr–N": 2.273}, "bond_order": 0.24, "relaxed_force_constant_N_per_m": 86, "ligand's_intrinsic_charge_e": 0.19, "ligand's_Bader_charge_e": 0.12, "electronic_energy_to_part_the_unrelaxed_fragments_kJ_per_mol": 142, "their_relaxation_afterwards_kJ_per_mol": {"the rest": -3, "the ligand": -6}}, "ceilings_on_the_rate": {"method": "A rough ceiling, as no path was searched: the equilibrium constant, times the rate at which the two products would rejoin if every collision of hard spheres 5 Å across did so, and at most kT/h. A barrier to rejoining, a change of spin or the need to line up makes the real rate lower, perhaps by powers of ten. It's the forward rate alone, in the high-pressure limit, so a small molecule at a reactor's pressure can be far slower, and a surface far faster. The rates aren't checked against measurements, and an error of 10 kJ/mol changes one 8-fold at 300 °C. The methods share their entropies, whose error can be tenfold too, and isn't in the spread.", "200 °C": {"log10_of_the_rate_per_s": {"ωB97M-V": 5.1, "PBE0-D3(BJ)": 4.8, "r²SCAN-D4": 4.1, "ωB97M(2)": 2.0, "CCSD(T)": 2.5}, "spread_across_methods_in_powers_of_ten": 3.1, "in_ωB97M-V": {"set_by": "the products' parting", "ΔH_kJ_per_mol": 118, "log10_of_the_prefactor_of_exp(−ΔH/RT)_per_s": 18.2}}, "300 °C": {"log10_of_the_rate_per_s": {"ωB97M-V": 7.4, "PBE0-D3(BJ)": 7.2, "r²SCAN-D4": 6.6, "ωB97M(2)": 4.8, "CCSD(T)": 5.3}, "spread_across_methods_in_powers_of_ten": 2.6, "in_ωB97M-V": {"set_by": "the products' parting", "ΔH_kJ_per_mol": 117, "log10_of_the_prefactor_of_exp(−ΔH/RT)_per_s": 18.1}}, "400 °C": {"log10_of_the_rate_per_s": {"ωB97M-V": 9.0, "PBE0-D3(BJ)": 8.8, "r²SCAN-D4": 8.3, "ωB97M(2)": 6.8, "CCSD(T)": 7.2}, "spread_across_methods_in_powers_of_ten": 2.2, "in_ωB97M-V": {"set_by": "the products' parting", "ΔH_kJ_per_mol": 116, "log10_of_the_prefactor_of_exp(−ΔH/RT)_per_s": 18.0}}}, "species": [{"species": "Cr(CO)5(NMe3)", "name": "pentacarbonyl(trimethylamine)chromium", "formula": "C8H9CrNO5", "spin": "singlet", "spins_tried": ["singlet", "triplet", "quintet"], "starts_relaxed": {"by the learned potential": 34, "by DFT, until clearly higher": 3}, "in_PBE0-D3(BJ)": {"bonds_to_the_centre": [{"ligand": "CO", "count": 1, "distances_Å": {"Cr–C": 1.83}, "bond_order": 0.97, "relaxed_force_constant_N_per_m": 308, "ligand's_intrinsic_charge_e": -0.11}, {"ligand": "CO", "count": 4, "distances_Å": {"Cr–C": 1.883}, "bond_order": 0.81, "relaxed_force_constant_N_per_m": 236, "ligand's_intrinsic_charge_e": -0.11}, {"ligand": "NMe3", "count": 1, "distances_Å": {"Cr–N": 2.273}, "bond_order": 0.24, "relaxed_force_constant_N_per_m": 86, "ligand's_intrinsic_charge_e": 0.19}], "angles_degrees": {"C–Cr–C": [87, 88, 89, 90, 91, 175, 176], "C–Cr–N": [90, 92, 93, 94, 178]}, "centre's_charge_e": {"intrinsic": 0.36, "Bader": 1.19}, "dipole_moment_D": 5.81, "highest_filled_level_eV": -6.39, "orbital_gap_eV": 4.75, "zero_point_energy_kJ_per_mol": 439.8, "entropy_at_298_K_J_per_mol_K": 556, "strongest_harmonic_infrared_bands_[cm⁻¹,km/mol]": [[705, 254], [726, 95], [2048, 4826], [2167, 129], [3018, 126]], "atoms_Å": "Cr 0.000 0.000 0.000; C -1.149 -0.880 -1.120; O -1.865 -1.435 -1.824; C 0.235 -1.633 0.906; O 0.314 -2.656 1.410; C 1.389 -0.425 -1.199; O 2.183 -0.710 -1.969; C -0.380 1.563 -0.977; O -0.672 2.467 -1.612; C -1.478 0.373 1.104; O -2.422 0.561 1.718; C 2.054 2.238 0.694; N 1.487 1.057 1.356; C 0.854 1.497 2.604; C 2.601 0.167 1.707; H 2.530 1.946 -0.240; H 2.801 2.717 1.339; H 1.266 2.956 0.479; H 0.440 0.638 3.130; H 0.051 2.197 2.384; H 1.588 1.992 3.254; H 2.229 -0.699 2.251; H 3.326 0.694 2.339; H 3.105 -0.175 0.805"}}, {"species": "Cr(CO)5", "name": "pentacarbonylchromium", "formula": "C5CrO5", "spin": "singlet", "spins_tried": ["singlet", "triplet", "quintet"], "starts_relaxed": {"by the learned potential": 40, "by DFT, until clearly higher": 3}, "in_PBE0-D3(BJ)": {"bonds_to_the_centre": [{"ligand": "CO", "count": 4, "distances_Å": {"Cr–C": 1.893}, "bond_order": 0.79, "relaxed_force_constant_N_per_m": 225, "ligand's_intrinsic_charge_e": -0.07}, {"ligand": "CO", "count": 1, "distances_Å": {"Cr–C": 1.82}, "bond_order": 1.06, "relaxed_force_constant_N_per_m": 303, "ligand's_intrinsic_charge_e": -0.09}], "angles_degrees": {"C–Cr–C": [90, 179]}, "centre's_charge_e": {"intrinsic": 0.38, "Bader": 1.15}, "dipole_moment_D": 2.3, "highest_filled_level_eV": -7.08, "orbital_gap_eV": 3.7, "zero_point_energy_kJ_per_mol": 112.5, "entropy_at_298_K_J_per_mol_K": 430, "strongest_harmonic_infrared_bands_[cm⁻¹,km/mol]": [[463, 109], [682, 174], [701, 89], [2059, 860], [2081, 4323]], "atoms_Å": "Cr 0.000 0.000 0.000; C 1.654 0.601 -0.699; O 2.616 0.977 -1.177; C -0.803 0.420 -1.579; O -1.307 0.685 -2.572; C -1.668 -0.594 0.671; O -2.698 -0.934 1.015; C -0.367 1.746 0.633; O -0.617 2.809 0.955; C 0.353 -1.739 -0.661; O 0.535 -2.766 -1.116"}}, {"species": "NMe3", "name": "trimethylamine", "formula": "C3H9N", "smiles": "CN(C)C", "spin": "singlet"}], "notes_on_the_results": {"doubts": ["The DFT code warned of Cr(CO)5(NMe3) in CCSD(T) (failed full ci check), so that method's value is less sure."]}, "run_times": ["search over shapes, conformers and spins, with the learned potential OrbMol-v2, 3 runs (11 to 24 atoms): 18 to 119 s each on 4 vCPUs (AMD EPYC, Intel Xeon).", "PBE0-D3(BJ) relaxations and vibrations, in the DFT code (24 atoms): 3,116 s on 16 vCPUs (Intel Xeon).", "single points in four functionals, with PBE0's charges and bond orders, in the DFT code (24 atoms): 272 s on 16 vCPUs (AMD EPYC).", "PBE0-D3(BJ) relaxations and vibrations, in the DFT code (11 atoms): 739 s on 8 vCPUs (AMD EPYC).", "single points in four functionals, with PBE0's charges and bond orders, in the DFT code (11 atoms): 358 s on 8 vCPUs (AMD EPYC).", "PBE0-D3(BJ) relaxations and vibrations, in the DFT code (13 atoms): 19 s on 4 vCPUs (AMD EPYC).", "single points in four functionals, with PBE0's charges and bond orders, in the DFT code (13 atoms): 40 s on 4 vCPUs (AMD EPYC).", "CCSD(T) in a triple-zeta basis, and MP2 in a quadruple-zeta one, in the DFT code (24 atoms): 71 s on one H200.", "CCSD(T) in a triple-zeta basis, and MP2 in a quadruple-zeta one, in the DFT code (11 atoms): 528 s on 16 vCPUs (AMD EPYC).", "CCSD(T) in a triple-zeta basis, and MP2 in a quadruple-zeta one, in the DFT code (13 atoms): 22 s on 8 vCPUs (AMD EPYC).", "PBE0-D3(BJ) single points of the two unrelaxed fragments, in the DFT code (11 atoms): 30 s on 8 vCPUs (AMD EPYC)."]}